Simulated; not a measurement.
{"formula": "LiCu2VSe4", "space_group": "P-42m", "property": "effective masses", "method": {"name": "r²SCAN without spin–orbit coupling or phonons, as the bare bands' conductivity masses, averaged over each edge's carriers at 300 K", "program": "The DFT code and BoltzTraP2 26.3.1"}, "notes": ["A carrier's mass is the harmonic mean over directions.", "The distance to the next band is the least at one k-point, among the states within 0.1 eV of the edge.", "Values are capped at 50 mₑ. A heavier mass is only rough, and the interpolation's noise can make it far too light.", "The remaining notes are on the crystal's structure and ground state.", "r²SCAN puts Cu's and Ag's filled d levels too high, so such a compound's gap is typically 0.6 to 1.1 eV too narrow, and can close."], "caution": "Some of these results are doubtful; see the notes after them.", "values": {"electron_mass_mₑ": 3.1, "electron_masses_by_direction_mₑ": {"in the ab plane": 4.9, "along c": 1.8}, "electron_density_of_states_mass_mₑ": 5.0, "effective_density_of_conduction_states_at_300_K_per_cm3": 2.8e+20, "conduction_bottom_at": "Γ", "distance_to_the_next_conduction_band_eV": 0.12, "hole_mass_mₑ": 0.73, "hole_masses_by_direction_mₑ": {"in the ab plane": 0.48, "along c": "over 50"}, "hole_density_of_states_mass_mₑ": 1.9, "effective_density_of_valence_states_at_300_K_per_cm3": 6.6e+19, "valence_top_at": "M", "distance_to_the_next_valence_band_eV": 0.38}, "structure": {"cell": {"a": 5.553, "c": 6.183}, "sites": [["Li", "1a", 0, 0, 0], ["Cu", "2f", 0.5, 0, 0.5], ["V", "1c", 0, 0, 0.5], ["Se", "4n", 0.2398, 0.2398, 0.279]], "relaxed_in": "r²SCAN", "starting_structure": "a calculated one, made by putting other elements into a structure from the Materials Project or the Crystallography Open Database and relaxing it with the learned potential PET-OMat"}, "ground_state": {"method": "r²SCAN", "program": "dft", "energy_above_hull_meV_per_atom": 3, "magnetic_order": "none"}, "notes_on_the_results": {"notes": ["Holes, whose edge lies at M: 0.48 mₑ in the ab plane and 180 along c, with a harmonic mean of 0.73. Their density-of-states mass, with all bands and valleys, is 1.90 mₑ. At the edge's own wavevector, the next band lies 0.94 eV lower. Among the states within 0.1 eV of the edge, that vertical distance falls to about 0.38 eV.", "HSE06 puts the conduction bottom at X, so the electrons' masses may differ from these.", "The gap of these bands, 0.89 eV, is well under HSE06's with spin–orbit coupling, 1.61, so their edges may be other states than the real ones, or have other shapes."], "on_the_method": {"known_error": "We have no test on bands as narrow as its electrons', whose masses depend strongly on the functional, and whose real carriers often hop as small polarons."}}, "run_times": {"this_property": ["r²SCAN single point with band energies, 2 runs (8 atoms, 128 k-points): 26 s (bands at 53 k-points) and 33 s (bands at 42 k-points) on 4 vCPUs (Intel Xeon).", "r²SCAN single point with band energies, 4 runs (8 atoms, 128 k-points): from 19 s to 33 s (both of those: bands at 320 k-points) on 16 vCPUs (Intel Xeon), summing to 1.7 min.", "BoltzTraP2, band interpolation and Boltzmann transport (8 atoms, 6 bands, 502 irreducible k-points): 11 s on 4 vCPUs (AMD EPYC).", "Together these used 32 vCPU-minutes."]}}